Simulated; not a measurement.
{"formula": "FeRh2Ir", "space_group": "Cmmm", "property": "altermagnetism and spin splitting", "method": {"name": "r²SCAN", "program": "dft", "known_error": "Its classing of a given order agreed with a second analysis for all 137 antiferromagnets in our tests, so it is as sure as the calculated order and structure."}, "notes": ["The values leave out spin–orbit coupling.", "The remaining notes are on the crystal's structure and ground state.", "r²SCAN puts the magnetic metals Cr, Fe and Co too low in energy beside many of their compounds, so one that has been made can seem unstable, most of all where that element is among its competing phases.", "r²SCAN can give a metal moments that are too large, or that the real one lacks, and can choose the wrong order."], "values": {"is_altermagnet": false, "largest_spin_moment_within_a_sphere_μB": 3.33}, "structure": {"cell": {"a": 5.374, "b": 7.503, "c": 2.695}, "sites": [["Fe", "2a", 0, 0, 0], ["Rh", "4f", 0.25, 0.25, 0.5], ["Ir", "2b", 0.5, 0, 0]], "relaxed_in": "r²SCAN", "starting_structure": "a calculated one from the Alexandria database"}, "ground_state": {"method": "r²SCAN", "program": "dft", "energy_above_hull_meV_per_atom": 11, "magnetic_order": "antiferromagnetic"}, "notes_on_the_results": {"notes": ["In the calculated order, spins are parallel out to 2.69 Å, and opposed in all of the Fe–Fe pairs at 4.61 Å and in all at 5.34 Å. The real crystal's pattern can be another.", "It isn't an altermagnet, since a translation takes one spin's atoms to the other's, which makes the two spins' bands the same at every k-point. None of the orders that were searched is one."]}}